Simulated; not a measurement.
{"formula": "MgZn2O3", "space_group": "Imm2", "property": "point defect", "of": {"defect": "Mg vacancy"}, "method": {"name": "r²SCAN supercell at one k-point, searched from several starting structures in PBEsol, corrected for its size, and set against HSE06's band edges", "program": "VASP 6.6.1, with our DFT code for the band edges and the permittivity, and pydefect 0.10.1 for the correction", "known_error": "This sort of defect wasn't checked systematically, but donors' levels deeper than 0.1 eV were 0.4 eV from measured ones on average, and anion vacancies' 0.6 eV, and localised holes were up to 0.8 eV too deep; formation energies were 0.5 eV off for Schottky and Frenkel pairs, nearly all in halides, and a like calculation of neutral oxygen vacancies was 0.8 eV off."}, "notes": ["Charges from +4 to −2 were calculated, in a supercell of 54 atoms whose images lie 9.6 Å apart. There, at one mean-value k-point, away from Γ, VASP relaxed 37 defect structures with PBEsol, and then, with r²SCAN, the best at each charge that the defect held. A relaxation stops, often at its first step in the second functional, once it is predicted to gain under 4 meV more in the first or 8 meV in the second, and that gain is counted. One that runs out of steps may have up to 50 meV left. The size correction (after Kumagai and Oba) uses a static permittivity of 7.5 to 7.8 by axis.", "At a charge of 0 or above, the vacancy's holes can bond the anions around it in many ways. So further starting structures brought those anions together, or moved one towards the empty site. The most promising new structures, if any, were also relaxed in r²SCAN, and count where it finds them clearly lower. A still lower one isn't ruled out.", "O₂ is taken as no richer than at 1000 K and 1 bar, and all else is at 0 K.", "The remaining notes are on the crystal's structure and ground state.", "The gap of an oxide of Zn, Cd, In or tetravalent Sn in r²SCAN is often half the real one."], "caution": "Some of these results are doubtful; see the notes after them.", "structure": {"cell": {"a": 3.231, "b": 9.662, "c": 4.536}, "sites": [["Mg", "2a", 0, 0, 0], ["Zn", "4d", 0, 0.3333, 0.9961], ["O", "2b", 0, 0.5, 0.7443], ["O", "4d", 0, 0.1656, 0.7481]], "relaxed_in": "r²SCAN", "starting_structure": "a calculated one from the Alexandria database"}, "values": {"host_band_gap_eV": 3.21, "stable_charges": [2, -1, -2], "further_charges_may_be_stable": true, "transition_levels": [{"charges": "+2/-1", "above_valence_band_eV": null, "below_conduction_band_eV": null}, {"charges": "-1/-2", "above_valence_band_eV": 2.17, "below_conduction_band_eV": 1.04, "kind": "hole localised at the defect"}], "formation_energy_with_fermi_level_at_valence_band_top_eV": {"+2": 3.52, "-1": 5.34, "-2": 7.5}, "formation_energy_with_fermi_level_in_mid_gap_eV": 3.73, "growth_for_these_energies": {"favours_the_defect": "most", "chemical_potentials_from_elements_at_0_K_eV": {"Mg": -4.85}, "in_equilibrium_with": ["the phases into which the crystal would decompose, in its place", "O₂ gas at 1000 K and 1 bar", "solid MgO from the Materials Project"]}, "opposite_growth": {"chemical_potentials_from_elements_at_0_K_eV": {"Mg": -2.67}, "in_equilibrium_with": ["the phases into which the crystal would decompose, in its place", "elemental Zn", "solid MgO from the Materials Project", "solid ZnO from the Materials Project"], "adds_to_formation_energy_eV": 2.17}, "unpaired_electrons": {"+2": 2, "-1": 1, "-2": 0}, "capture_of_a_carrier": {"charge_before": -1, "captures": "electron", "zero_phonon_line_eV": 1.04, "relaxation_energy_eV": 0.64, "mean_phonon_energy_meV": 52, "huang_rhys_factor": 12.3, "classical_barrier_to_nonradiative_capture_eV": 0.06, "emission_peak_if_radiative_eV": null, "emission_width_at_300_K_eV": null}}, "ground_state": {"method": "r²SCAN", "program": "our DFT code", "energy_above_hull_meV_per_atom": 47, "magnetic_order": "none"}, "notes_on_the_results": {"notes": ["Aligned by the mean electrostatic potential, HSE06's valence-band top lies 0.91 eV below r²SCAN's, and its conduction-band bottom 0.31 eV above r²SCAN's, whose gap is 1.98 eV with the supercell's settings. Unless it is said below, a deep level stays put while those edges move, so its depth changes by that edge's shift.", "The level (+2/−1) isn't settled, since if the localised hole comes out too deep, it comes out too near the valence band. The crossing (+2/−2) doesn't depend on that, and lies 1.00 eV above the valence-band top. At the level (−1/−2) the hole is localised on a single O (one with 3 Zn neighbours). Its energy is taken from the orbital that it empties, in the distorted cell with that orbital filled, since r²SCAN would spread it out, and moves with the valence-band top from r²SCAN to HSE06. It isn't clear whether one of its orbitals shifts with a band edge from r²SCAN to HSE06, which leaves its deepest level unsettled.", "At a charge of −2, its 4 nearest O (at first 1.96 Å away) move about 0.15 Å outwards. At a charge of +2, with two unpaired electrons and 80% of the atoms' spin on three O, one O atom nearby moves 2.0 Å, into the empty site, and then has 1 O at 1.39 Å. At a charge of −1 the defect has the localised hole. 60% of its orbital is on one O. The O's 3 bonds to Zn, of 1.89 Å, lengthen by 0.06 Å.", "These energies put the crystal 47 meV per atom above its competing phases of other formulas, so it is taken as level with them, which narrows the chemical potentials' range or fixes them.", "At a charge of −1 the defect can capture an electron from the conduction-band bottom, which frees 1.04 eV. The atoms then move, by 1.6 amu^½ Å in mass-weighted distance, and give 0.64 eV to phonons, so the emission peaks at 0.40 eV. Of that relaxation, 0.37 eV is the correction for the cell's size, mostly for the ions' polarisation beyond it. The motion and its forces are only those within the cell. By the forces that set off that motion, the phonons' mean energy is 52 meV, and so the Huang–Rhys factor is 12. That makes the band 0.43 eV wide at half its height in the cold, and 0.49 eV at 300 K. The two states' parabolas cross 0.06 eV up, which is the classical barrier to capture without light. Any error in HSE06's gap passes into these energies. Stiff modes rule the phonons' mean energy, so the Huang–Rhys factor is a lower bound. By these energies so much of what the capture frees goes to phonons that it would hardly give light, so its peak and width are only for information. In our tests in GaN, this method's emission peaks were 0.15 to 0.9 eV too low.", "These numbers aren't settled, and are only for information. With the Fermi level at the valence-band top, the formation energy came out at 3.83 eV at a charge of +3, 4.22 eV at +1 and 4.77 eV at 0. Counted from the valence-band top, the runs put the level (+2/−1) at 0.61 eV.", "With the Fermi level at the valence-band top, the formation energy is 5.11 eV at a charge of +4. By these runs that charge is never stable, and in a larger cell the defect may not keep it.", "The size correction reaches 1.5 eV, so the energy at a charge of −2 is less sure. Each charge's spin was chosen at a k-point that splits degenerate levels, and in PBEsol unless another came close there, so a higher one may be the true one. Only the nearest neighbours are listed, so longer bonds may be left out. HSE06 often makes so wide a gap too narrow, by a few tenths of an eV or, in the widest, by over 2 eV, so levels may lie further from one edge or both than is given, and one just inside the true gap may be missed. The edges' error also passes into the formation energies of charged states, and of those with a shallow or localised carrier."]}, "run_times": {"this_property": ["Our DFT code, r²SCAN single point (6 atoms, 128 k-points): 6 s on 4 vCPUs (AMD EPYC).", "Our DFT code, HSE06 single point with band energies (6 atoms, 135 k-points, bands at 1 k-point): 20 s on 16 vCPUs (AMD EPYC).", "Our DFT code, r²SCAN single point with band energies (6 atoms, 243 k-points, bands at 4 k-points): 9 s on 4 vCPUs (AMD EPYC).", "Our DFT code, r²SCAN DFPT Γ-point phonons, permittivity and Born charges with their ground state (6 atoms, 192 k-points, further k-points of its own for the field's response): 48 s on 4 vCPUs (Intel Xeon 6975P-C).", "pydefect, finite-size charge corrections, 42 runs: 2 to 3 s each on 4 vCPUs (AMD EPYC), summing to 1.9 min.", "Its runs, timed or not, include those on the perfect crystal, and any on an element, but not those behind its hull of competing phases."]}}